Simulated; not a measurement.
{"formula": "CrNi9In2", "space_group": "P4/mmm", "property": "orbital make-up of the electronic states", "method": {"name": "r²SCAN, with Löwdin's projections of the states", "program": "our DFT code", "known_error": "In our tests on 61 crystals, our DFT code and VASP agreed within 0.05 eV on a centre and 1 point on a share nine times in ten, but another choice of orbitals often changes a share by 10 to 60% of itself, and typically moves a centre by 0.1 eV, or by 0.3 for an early metal's d and 0.7 for a metal's p."}, "notes": ["Our DFT code projects the states on free atoms' orbitals, made orthogonal by Löwdin's method, and our own script averages over energy, so counts and shares are approximate.", "A shell's centre is the mean energy of the middle 80% of its filled states, over all its element's atoms, and its marks are the means around their 10% and 90% points. Its count includes its share of the bonds, so a formally empty shell has one too.", "Energies are from the Fermi level, and states are counted down to −12 eV, or −17 for Cr 3d, In 5s and In 5p. A shell may have gaps between its marks, so its centre is a mean and needn't be a level. Weight in a distant band can pull a mark far out, and the centre too.", "Densities of states are of both spins, and are converged to about 5%, except beside narrow peaks and in dips. Those at the Fermi level are averaged over about 0.1 eV, so beside a steep edge they take in its tail.", "The rest of the states lies in shells that aren't named, such as most elements' outer s, or in no orbital, as between the atoms. Most metals' empty p shells aren't projected on, so their neighbours' counts and shares take in part of that weight.", "These states are calculated without spin–orbit coupling, which would split In 5p.", "The remaining notes are on the crystal's structure and ground state.", "r²SCAN puts the magnetic metals Cr, Fe and Co too low in energy beside many of their compounds, so one that has been made can seem unstable, most of all where that element is among its competing phases.", "r²SCAN can give a metal moments that are too large, or that the real one lacks, and can choose the wrong order."], "values": {"filled_shells": {"Cr 3d": {"electrons_per_atom": 5.1, "centre_eV": -2.54, "lower_mark_eV": -4.5, "upper_mark_eV": -0.5}, "Ni 3d": {"electrons_per_atom": 8.9, "centre_eV": -1.87, "lower_mark_eV": -3.5, "upper_mark_eV": -0.6}, "In 5s": {"electrons_per_atom": 1.3, "centre_eV": -6.76, "lower_mark_eV": -9.3, "upper_mark_eV": -2.2}, "In 5p": {"electrons_per_atom": 2.5, "centre_eV": -4.12, "lower_mark_eV": -7.3, "upper_mark_eV": -1.7}}, "states_at_the_fermi_level_per_eV_per_atom": 0.88, "mean_states_per_eV_per_atom_in_ranges_from_the_fermi_level": {"−1.5 to 0 eV": 1.98, "−0.3 to 0 eV": 0.86, "0 to 0.3 eV": 0.71, "0 to 1.5 eV": 0.58}, "shares_at_the_fermi_level_percent": {"Ni 3d": 84, "Cr 3d": 9, "In 5p": 2, "In 5s": 1, "the rest": 4}, "states_at_the_fermi_level_per_eV_per_atom_of_its_element": {"Cr 3d": 0.97, "Ni 3d": 0.98, "In 5s": 0.04, "In 5p": 0.12}}, "structure": {"cell": {"a": 3.643, "c": 10.877}, "sites": [["Cr", "1a", 0, 0, 0], ["Ni", "1c", 0.5, 0.5, 0], ["Ni", "2e", 0, 0.5, 0.5], ["Ni", "2h", 0.5, 0.5, 0.3278], ["Ni", "4i", 0, 0.5, 0.1531], ["In", "2g", 0, 0, 0.3281]], "relaxed_in": "r²SCAN", "starting_structure": "a guess, made by putting other elements into a structure that a learned potential had relaxed, and scaling its cell"}, "ground_state": {"method": "r²SCAN", "program": "our DFT code", "energy_above_hull_meV_per_atom": 54, "magnetic_order": "ferrimagnetic"}, "notes_on_the_results": {"notes": ["Within 1.5 eV of the Fermi level the density of states, per eV and atom and averaged over about 0.1 eV, is highest (2.83) at −0.95 eV. Within 1.5 eV of the Fermi level it is lowest (0.43) at +1.05 eV."]}, "run_times": {"this_property": ["Our DFT code, r²SCAN single point with density of states (12 atoms, 400 k-points, 1,944-point k-mesh for the density of states, spin-polarised): 78 s on 16 vCPUs (AMD EPYC)."]}}